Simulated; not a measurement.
{"formula": "RbBiZn2Br8", "space_group": "R-3", "property": "relaxed structure and formation energy", "method": {"name": "r²SCAN+rVV10", "program": "dft"}, "notes": ["The values with spin–orbit coupling rest on a further run, with no atom moved. All the others leave it out. In our tests on four compounds of Pb, formation energies lay 0.12 eV per atom below measured enthalpies on average without the coupling, and 0.03 below with it.", "The hull is built from a list of measured and predicted phases of these elements, in the same method. Most of those were relaxed by a learned potential and then loosely by DFT, which in a few left the potential's cell as it was.", "Without spin–orbit coupling, which lowers free atoms of Tl, Pb, Bi and Po, the cohesive energy is too high.", "A label such as Br1 counts that element's sites, in the structure's order.", "Our list of phases has no other structure of this formula, so none was compared.", "Without spin–orbit coupling, the gap in r²SCAN+rVV10 of a compound of Pb, Bi or Po can be far wider than the real one, as it is in PbTe and Bi₂Te₃.", "With spin–orbit coupling a gap in r²SCAN+rVV10 is usually too narrow, so it needn't be nearer the real one than the gap without."], "structure": {"cell": {"a": 6.731, "c": 28.974}, "sites": [["Rb", "3a", 0, 0, 0], ["Bi", "3b", 0, 0, 0.5], ["Zn", "6c", 0, 0, 0.2533], ["Br", "6c", 0, 0, 0.3334], ["Br", "18f", 0.0058, 0.3162, 0.8906]], "relaxed_in": "r²SCAN+rVV10", "before_relaxation": {"source": "a calculated one from the Alexandria database", "space_group": "R-3", "cell": {"a": 6.898, "c": 31.361}, "sites": [["Rb", "3a", 0, 0, 0], ["Bi", "3b", 0, 0, 0.5], ["Zn", "6c", 0, 0, 0.2477], ["Br", "6c", 0, 0, 0.3228], ["Br", "18f", 0.0012, 0.3225, 0.8879]]}}, "values": {"formation_energy_eV_per_atom": -1.096, "energy_above_hull_meV_per_atom": 33, "cohesive_energy_eV_per_atom": 2.65, "band_gap_eV": 2.97, "gap_is_direct": false, "least_direct_gap_eV": 3.12, "density_g_per_cm3": 4.66, "volume_Å3_per_atom": 31.58, "magnetic_order": "none", "formation_energy_with_spin_orbit_eV_per_atom": -1.063, "band_gap_with_spin_orbit_eV": 2.08, "least_direct_gap_with_spin_orbit_eV": 2.1, "dimensions_of_bonding": 3, "is_polar": false, "nearest_neighbours_Å": {"Zn–Br": 2.32, "Bi–Br": 2.87, "Rb–Br": 3.81}, "neighbours": {"Rb": "12 Br (6 at 3.81 and 6 at 3.89 Å) [RbBr₁₂ cuboctahedron]", "Bi": "6 Br at 2.87 Å [BiBr₆ octahedron]", "Zn": "4 Br (1 at 2.32 and 3 at 2.44 Å) [ZnBr₄ tetrahedron]", "Br1": "1 Zn at 2.32 Å and 3 Rb at 3.89 Å", "Br2": "1 Zn at 2.44 Å, 1 Bi at 2.87 Å (Zn–Br–Bi 121°) and 1 Rb at 3.81 Å"}, "lowest_mixture_of_other_formulas": [{"formula": "ZnBr2", "space_group": "I4_1/acd", "share_of_atoms": 0.5, "formation_energy_eV_per_atom": -1.011, "structure_is_from": "the Materials Project"}, {"formula": "Rb3Bi2Br9", "space_group": "P2_1/c", "share_of_atoms": 0.389, "formation_energy_eV_per_atom": -1.372, "structure_is_from": "the Materials Project"}, {"formula": "BiBr3", "space_group": "C2/m", "share_of_atoms": 0.111, "formation_energy_eV_per_atom": -0.814, "structure_is_from": "the Materials Project"}], "energy_above_that_mixture_meV_per_atom": 33}, "notes_on_the_results": {"notes": ["DFT reaches this structure both by itself and after a learned potential has taken the relaxation's first steps. No distortion of lower symmetry was looked for, except any that an order of spins or orbitals brings, so the crystal may be unstable against one.", "Through its 6 Br, Bi shares corners with 6 Zn. Through its 4 Br, Zn shares corners with 3 Bi. That count leaves out Rb.", "The formation energy is relative to bcc Rb, rhombohedral Bi, hcp Zn and solid Br₂.", "No moments survive from a start with parallel spins.", "The band gap is indirect, from a point near k = (0.65, −0.33, 0.73) to the zone-boundary point k = (0, 0, 1.5). The least direct gap lies at a point near k = (0.59, −0.19, 0.68). Here k is in the reciprocal axes of the conventional cell."], "on_the_method": {"known_error": "On compounds with a large volume per atom in our tests, it missed measured formation enthalpies by 0.06 eV per atom and volumes by 1.7% on average. Its competing phases and elements may have used any of our builds. Put on one zero, their energies agreed within 0.13 meV per atom in nine of ten, but about one magnetic run in fifty ended in another state."}}, "run_times": {"relaxation_and_ground_state": ["The learned potential PET-MAD, first guess at the structure, which DFT may not use (12 atoms): 26 s on 4 vCPUs (AMD EPYC).", "r²SCAN+rVV10 single point, 4 runs (12 atoms): from 7 s (25 k-points) to 25 s (32 k-points, spin-polarised) on 4 vCPUs (Intel Xeon), summing to 72 s.", "r²SCAN+rVV10 relaxation, 2 runs (12 atoms): 6 s (25 k-points, 2 steps) and 13 s (32 k-points, 7 steps) on 16 vCPUs (Intel Xeon).", "r²SCAN+rVV10 relaxation (12 atoms, 16 k-points, 6 steps): 15 s on 4 vCPUs (Intel Xeon).", "r²SCAN+rVV10 single point with band energies, 3 runs (12 atoms, 32 k-points): from 3 s (bands at 33 k-points) to 9 s (bands at 52 k-points) on 16 vCPUs, summing to 19 s.", "r²SCAN+rVV10+SOC single point with band energies, 2 runs (12 atoms, 25 k-points): 6 s (with a search for the band edges over many further k-points) and 10 s (bands at 10 k-points) on 16 vCPUs.", "Together these used 22 vCPU-minutes."]}}